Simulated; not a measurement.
{"reaction": "GeH2(NH3) → GeH2 + NH3", "what": "Loss of NH3 from amminedihydridogermanium as a neutral molecule, in the gas", "ligands": {"NH3": "ammine"}, "about": "Each species is calculated as one uncharged molecule in vacuum, in its lowest form found, whatever its form in a real solid, liquid or vapour. Molecules are chosen to fill series, and some have never been made.", "series": ["Loss of NH3 from MH2(NH3) as a neutral molecule, in the gas", "Loss of L from GeH2L as a neutral molecule, in the gas"], "method": {"program": "The DFT code, in Gaussian basis sets, with all electrons and scalar relativity (X2C).", "structures": "Shapes, conformers and spins were searched with the learned potential OrbMol-v2. The lowest few of each spin were then relaxed in PBE0-D3(BJ), which also gave the harmonic vibrations. That used x2c-TZVPPall on C and H, and the energies' basis on other atoms.", "energies": "Single points on those structures, each with a search for lower electronic states, in x2c-TZVPPall (quadruple zeta from K on) with added diffuse functions, and with no counterpoise correction. Open shells are unrestricted, and so is a singlet where that lowers it. Each species has the spin that is lowest in ωB97M-V, which is the main method. ωB97M(2) is a double hybrid.", "CCSD(T)": "On restricted Hartree–Fock orbitals, in x2c-TZVPPall, plus MP2's change on going to x2c-QZVPPall with added diffuse functions. Hf to Hg instead have cc-pwCVTZ-PP and cc-pwCVQZ-PP, with core potentials. The valence is correlated, with any shells just under it, and the rest is frozen. It isn't extrapolated to a complete basis.", "thermal_terms": "An ideal gas at 1 bar, of rigid rotors with PBE0-D3(BJ)'s unscaled harmonic vibrations. The entropy of modes under about 100 cm⁻¹ is damped by Grimme's formula. Only one conformer counts, so entropies and free energies of floppy molecules are rough. All the methods share these terms, and the spin–orbit shift.", "charges_and_bond_orders": "Intrinsic charges and spin populations come from the DFT code's own form of intrinsic atomic orbitals, and bond orders are Wiberg–Mayer indices in similar orbitals.", "spin_orbit_coupling": "Only degenerate radicals' first-order lowering is counted, from their PBE0 orbitals, or for a free atom from the DFT code's built-in PBE atom."}, "check_against_measurements": "This reaction counts as unchecked, as the check had too few cases like it. On 25 measured binding enthalpies of neutral ligands (mostly CO on transition metals, and amines and ethers on group 13), ωB97M-V is off by a mean of 13 kJ/mol (12%), and misses the marks that were set beforehand.", "check_of_the_search": "Of 139 random reactions that were searched again, with 2.5 times the effort and other random starts, 0 of 263 species and 2 of 32 saddles came out over 4 kJ/mol lower. The largest fall in a barrier was 41 kJ/mol (13%). The reaction enthalpies moved by a mean of 0.1 kJ/mol (0.04%). That leaves out 1 whose repeat hadn't ended.", "products_less_reactants": {"enthalpy_at_298_K_kJ_per_mol": {"ωB97M-V": 89.8, "PBE0-D3(BJ)": 99.4, "r²SCAN-D4": 104.3, "ωB97M(2)": 93.1, "CCSD(T)": 88.4}, "agreement": "The 5 values agree on its sign. They span 16 kJ/mol, or 18% of ωB97M-V's.", "its_parts_kJ_per_mol": {"ωB97M-V electronic energy": 102.2, "spin–orbit shift": 0.0, "PBE0-D3(BJ) zero-point energy": -17.8, "heating to 298 K": 5.4}, "PBE0-D3(BJ)_entropy_at_298_K_J_per_mol_K": 129, "ωB97M-V_Gibbs_energy_at_1_bar_kJ_per_mol": {"298 K": 51, "500 K": 25, "700 K": 0}, "D3(BJ)_dispersion's_part_of_PBE0's_value_kJ_per_mol": 4.9}, "the_broken_bond_in_PBE0-D3(BJ)": {"ligand": "NH3", "distances_Å": {"Ge–N": 2.175}, "bond_order": 0.52, "relaxed_force_constant_N_per_m": 90, "ligand's_intrinsic_charge_e": 0.29, "ligand's_Bader_charge_e": 0.13, "electronic_energy_to_part_the_unrelaxed_fragments_kJ_per_mol": 112, "their_relaxation_afterwards_kJ_per_mol": {"the rest": 0, "the ligand": 0}}, "ceilings_on_the_rate": {"method": "A rough ceiling, as no path was searched: the equilibrium constant, times the rate at which the two products would rejoin if every collision of hard spheres 5 Å across did so, and at most kT/h. A barrier to rejoining, a change of spin or the need to line up makes the real rate lower, perhaps by powers of ten. It's the forward rate alone, in the high-pressure limit, so a small molecule at a reactor's pressure can be far slower, and a surface far faster. The rates aren't checked against measurements, and an error of 10 kJ/mol changes one 8-fold at 300 °C. The methods share their entropies, whose error can be tenfold too, and isn't in the spread.", "200 °C": {"log10_of_the_rate_per_s": {"ωB97M-V": 6.8, "PBE0-D3(BJ)": 5.8, "r²SCAN-D4": 5.2, "ωB97M(2)": 6.5, "CCSD(T)": 7.0}, "spread_across_methods_in_powers_of_ten": 1.7, "in_ωB97M-V": {"set_by": "the products' parting", "ΔH_kJ_per_mol": 89, "log10_of_the_prefactor_of_exp(−ΔH/RT)_per_s": 16.7}}, "300 °C": {"log10_of_the_rate_per_s": {"ωB97M-V": 8.5, "PBE0-D3(BJ)": 7.6, "r²SCAN-D4": 7.2, "ωB97M(2)": 8.2, "CCSD(T)": 8.6}, "spread_across_methods_in_powers_of_ten": 1.4, "in_ωB97M-V": {"set_by": "the products' parting", "ΔH_kJ_per_mol": 88, "log10_of_the_prefactor_of_exp(−ΔH/RT)_per_s": 16.6}}, "400 °C": {"log10_of_the_rate_per_s": {"ωB97M-V": 9.7, "PBE0-D3(BJ)": 8.9, "r²SCAN-D4": 8.6, "ωB97M(2)": 9.4, "CCSD(T)": 9.8}, "spread_across_methods_in_powers_of_ten": 1.2, "in_ωB97M-V": {"set_by": "the products' parting", "ΔH_kJ_per_mol": 87, "log10_of_the_prefactor_of_exp(−ΔH/RT)_per_s": 16.5}}}, "species": [{"species": "GeH2(NH3)", "name": "amminedihydridogermanium", "formula": "H5GeN", "spin": "singlet", "starts_relaxed": {"by the learned potential": 40, "by DFT, until clearly higher": 3}, "in_PBE0-D3(BJ)": {"bonds_to_the_centre": [{"ligand": "H", "count": 2, "distances_Å": {"Ge–H": 1.594}, "bond_order": 0.97, "relaxed_force_constant_N_per_m": 201, "ligand's_intrinsic_charge_e": -0.13}, {"ligand": "NH3", "count": 1, "distances_Å": {"Ge–N": 2.175}, "bond_order": 0.52, "relaxed_force_constant_N_per_m": 90, "ligand's_intrinsic_charge_e": 0.29}], "angles_degrees": {"H–Ge–H": [92], "H–Ge–N": [87]}, "centre's_charge_e": {"intrinsic": -0.02, "Bader": 0.74}, "dipole_moment_D": 4.79, "highest_filled_level_eV": -5.63, "orbital_gap_eV": 4.59, "zero_point_energy_kJ_per_mol": 136.8, "entropy_at_298_K_J_per_mol_K": 284, "strongest_harmonic_infrared_bands_[cm⁻¹,km/mol]": [[904, 74], [1187, 135], [1853, 401], [1863, 460], [3643, 93]], "atoms_Å": "Ge 0.000 0.000 0.000; H -0.097 -1.123 1.127; H 0.283 1.137 1.081; N 2.145 -0.360 0.012; H 2.481 -0.400 0.965; H 2.362 -1.236 -0.445; H 2.632 0.382 -0.473"}}, {"species": "GeH2", "name": "germylene", "formula": "H2Ge", "spin": "singlet", "spins_tried": ["singlet", "triplet"], "starts_relaxed": {"by the learned potential": 18, "by DFT, until clearly higher": 6}, "in_PBE0-D3(BJ)": {"bonds_to_the_centre": [{"ligand": "H", "count": 2, "distances_Å": {"Ge–H": 1.589}, "bond_order": 0.99, "relaxed_force_constant_N_per_m": 214, "ligand's_intrinsic_charge_e": -0.1}], "angles_degrees": {"H–Ge–H": [91]}, "centre's_charge_e": {"intrinsic": 0.2, "Bader": 0.81}, "dipole_moment_D": 0.24, "highest_filled_level_eV": -6.96, "orbital_gap_eV": 3.93, "zero_point_energy_kJ_per_mol": 28.4, "entropy_at_298_K_J_per_mol_K": 220, "strongest_harmonic_infrared_bands_[cm⁻¹,km/mol]": [[932, 56], [1906, 318], [1917, 357]], "atoms_Å": "Ge 0.000 0.000 0.000; H 1.074 0.072 -1.170; H 0.936 -0.985 0.825"}}, {"species": "NH3", "name": "ammonia", "formula": "H3N", "smiles": "N", "spin": "singlet"}], "run_times": ["search over shapes, conformers and spins, with the learned potential OrbMol-v2, 3 runs (3 to 7 atoms): 11 to 41 s each on 4 vCPUs (AMD EPYC).", "PBE0-D3(BJ) relaxations and vibrations, in the DFT code, 3 runs (3 to 7 atoms): 7 to 99 s each on 4 vCPUs (AMD EPYC).", "single points in four functionals, with PBE0's charges and bond orders, in the DFT code, 3 runs (3 to 7 atoms): 13 to 44 s each on 4 vCPUs (AMD EPYC).", "CCSD(T) in a triple-zeta basis, and MP2 in a quadruple-zeta one, in the DFT code (7 atoms): 12 s on 8 vCPUs (AMD EPYC).", "CCSD(T) in a triple-zeta basis, and MP2 in a quadruple-zeta one, in the DFT code, 2 runs (3 to 4 atoms): 3 to 5 s each on 4 vCPUs (AMD EPYC).", "PBE0-D3(BJ) single points of the two unrelaxed fragments, in the DFT code (3 atoms): 6 s on 4 vCPUs (AMD EPYC)."]}